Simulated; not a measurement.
{"formula": "Ni14CuAs", "space_group": "Amm2", "property": "Bader charges", "method": {"name": "r²SCAN, with Bader's analysis of the density", "program": "our DFT code", "known_error": "In our tests on over 100 crystals, our DFT code's and VASP's mean charges of an element differed by 0.01 e in the median, and by about 0.3 e at most, in perchlorates, where our DFT code's match a calculation with all the electrons."}, "notes": ["A Bader charge is not an oxidation state: in a salt it's usually smaller, and in an alloy it also counts how the atoms share the space.", "Our own script averages the atoms' charges, and gives any maximum of the density on a bond between two like atoms of a non-metal or metalloid to those atoms.", "Electrons between the atoms, as in an electride, count as an atom's unless the density has a maximum there.", "The remaining notes are on the crystal's structure and ground state.", "r²SCAN can give a metal moments that are too large, or that the real one lacks, and can choose the wrong order."], "structure": {"cell": {"a": 8.121, "b": 4.972, "c": 8.537}, "sites": [["Ni", "2a", 0, 0, 0], ["Ni", "2a", 0, 0, 0.5004], ["Ni", "4c", 0.2458, 0, 0.1675], ["Ni", "4c", 0.2479, 0, 0.6674], ["Ni", "4d", 0, 0.2494, 0.7502], ["Ni", "4e", 0.5, 0.2499, 0.0848], ["Ni", "8f", 0.2472, 0.2495, 0.4182], ["Cu", "2b", 0.5, 0, 0.3346], ["As", "2b", 0.5, 0, 0.8369]], "relaxed_in": "r²SCAN", "starting_structure": "a calculated one from the Alexandria database"}, "values": {"mean_charges_e": {"Ni": 0.01, "Cu": 0.09, "As": -0.19}, "mean_basin_volumes_Å3": {"Ni": 10.6, "Cu": 10.2, "As": 13.8}}, "ground_state": {"method": "r²SCAN", "program": "our DFT code", "energy_above_hull_meV_per_atom": 55, "magnetic_order": "ferromagnetic"}, "run_times": {"this_property": ["Our DFT code, r²SCAN single point with Bader charges (16 atoms, 1,296 k-points, spin-polarised): 11 min on 16 vCPUs (Intel Xeon)."]}}